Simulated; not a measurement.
{"formula": "AlN", "space_group": "P6_3mc", "property": "core-level binding energy in X-ray photoemission", "of": {"line": "Al 2p3/2"}, "method": {"name": "HSE06 without the valence electrons' spin–orbit coupling, with a core electron taken out of one atom in a supercell of 72 atoms, and the valence electrons relaxed (ΔSCF)", "program": "dft", "known_error": "In our tests without moments, this calculation in HSE06 missed 25 measured lines of B to Ti by 0.45 eV on average, mostly on the low side."}, "notes": ["The hole leaves the supercell charged. The DFT code adds 0.54 eV for its periodic images, with the electrons' permittivity of 4.1 to 4.3 that it gives in r²SCAN.", "Counted from the valence band's top, an energy tells as much of that top as of the atom's charge, and a spectrum that is counted from the Fermi level would lie higher.", "The energies are the calculation's own, with no measured line to set their scale. In the supercell, the DFT code's search for a lower state of the electrons was off. Satellites, vibrations and surfaces are left out.", "The remaining notes are on the crystal's structure and ground state.", "The gap in r²SCAN is typically 20 to 30% too narrow, by our tests."], "caution": "The crystal's structure or ground state is in some doubt; see the notes after the results.", "structure": {"cell": {"a": 3.107, "c": 4.979}, "sites": [["Al", "2b", "1/3", "2/3", 0], ["N", "2b", "1/3", "2/3", 0.3816]], "relaxed_in": "r²SCAN", "starting_structure": "a measured one from the Crystallography Open Database"}, "values": {"binding_energy_from_the_valence_band_top_eV": 70.84, "counted_from": "the valence band's top"}, "ground_state": {"method": "r²SCAN", "program": "dft", "energy_above_hull_meV_per_atom": 0, "magnetic_order": "none"}, "notes_on_the_results": {"notes": ["The same calculation in plain r²SCAN gives 72.98 eV. Part of that difference is the core's own, and alike in all of the element's crystals.", "The remaining notes are on the crystal's structure and ground state.", "Only estimates put some other structures of this formula higher, so one may still be lower. They rest partly on a stored DFT result in the DFT code's r²SCAN, and partly on structures that a learned potential relaxed, and DFT didn't."]}, "run_times": {"this_property": ["HSE06 single point (4 atoms, 144 k-points): 6 s on 16 vCPUs (AMD EPYC).", "r²SCAN DFPT permittivity and Born charges with their ground state (4 atoms, 320 k-points, 320-point k-mesh for the density and further k-points of its own for the field's response): 5 s on 4 vCPUs (AMD EPYC).", "pydefect, image-charge correction: 2 s on 4 vCPUs (AMD EPYC).", "HSE06 ΔSCF core-level binding energy from a ground state and a spin-polarised core-hole run (72 atoms, 2×2×2 k-mesh): 5.4 min on 16 vCPUs (AMD EPYC).", "r²SCAN single point (4 atoms, 144 k-points): 3 s on 4 vCPUs (AMD EPYC).", "r²SCAN ΔSCF core-level binding energy from a ground state and a spin-polarised core-hole run (72 atoms, 2×2×2 k-mesh): 33 s on 16 vCPUs (AMD EPYC).", "Together these used 97 vCPU-minutes."]}}